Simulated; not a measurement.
{"conductor": "MoSi2 (C11b)", "space_group": "I4/mmm (139)", "shape": "a free-standing (101) film with both faces ending in Si that, as cut, lies 0.99 Å above the next layer, of Mo", "atoms_in_the_bare_cut's_repeat": "Mo2Si4", "cover_on_the_upper_face": "Cl", "nominal_thickness_nm_at_r²SCAN's_lattice": 0.59, "series": ["The (101) films of MoSi2 (C11b) with both faces ending in Si that, as cut, lies 0.99 Å above the next layer, of Mo, with Cl on the upper face", "Covers on the 0.59 nm (101) film of MoSi2 (C11b) with both faces ending in Si that, as cut, lies 0.99 Å above the next layer, of Mo"], "about": "The ballistic conductance counts the channels that are open along the current, with the atoms at rest. It's the most that this perfect periodic structure could pass, with ideal contacts, and isn't a resistivity: a real line conducts far less once it's longer than a mean free path, and roughness can scatter its surface's states most.", "method": "Plane-wave PAW DFT in VASP, in r²SCAN, PBEsol and RPBE, at 450 eV, with the datasets Si, Cl and Mo_pv, about 13 Å of vacuum and no dipole correction. The structure is r²SCAN's, and in PBEsol and RPBE it's scaled evenly to that method's own bulk volume, without being relaxed again. The self-consistent run, which gives the work function, has a Gaussian smearing of 0.06 eV, and k-points that span 60 Å or more. In its fixed potential we took the bands and their slopes at 585 k-points in r²SCAN, on a mesh that is 2 times as fine near the Fermi level. Our own script then continued each level linearly across its cell of that mesh, found the chemical potential at 300 K, and averaged the number of open channels over the electrons' energies. The bulk's values are calculated likewise, along the same direction. The nominal thickness is that of a layer that holds the conductor's atoms at the bulk's mean volume for an atom. The adsorption energy is over the bare film and half of a molecule of Cl2, at 0 K and with no zero-point energy, so a negative one binds. 1 fΩ m² is 10⁻¹⁵ Ω m², and one quantum is 77.5 µS.", "structure_found_by": "It's a flat cut through the crystal. It keeps r²SCAN's bulk lattice along its plane, in the shortest repeat. PBEsol relaxed all its atoms, both as cut and from a shaken start with no symmetry. The shaken one ended no lower, to within 4 meV, so r²SCAN then relaxed the other. Longer repeats and other packings weren't searched, so it needn't be the lowest form, and a real film might reconstruct or break up. One Cl atom in each repeat was then set on the upper face at 6 places in turn, and the whole film was shaken and relaxed in PBEsol. Those ended up to 0.56 eV apart, and r²SCAN relaxed the lowest, in any symmetry that it nearly had and that cost it no energy. Other coverages, other orders and starts beneath the face weren't tried. The cover has one atom in each repeat of the bare film, or 7.4 per nm². It's perfectly ordered, so it changes the bands but scatters nothing. Its atoms lie 3.2 Å apart, in rows that are 4.2 Å apart and run at 0° to [010] and 69° to [1-1-1]. r²SCAN's relaxation has 0.1 eV of smearing, and k-points that span 40 Å or more. With those it also tried a start with parallel moments and one with mixed signs. No moment of 0.1 μB stayed that lowers the cell by 3 meV, so the final runs start with no spin.", "tests": "Our sums gave free electrons' exact conductance within 1% in one, two and three dimensions, but they can miscount at a node or a small gap, usually upwards, unless the mesh there is very fine. Several metals' bulk conductances are within about 1% of those that a second code, our DFT code, gave by another method, and CoSi's and CuAl2's within 3%. A finer mesh moved most tested bulks' by at most about 1%. In seven films, of Cu, Ru, Mo, NiAl, MoP, CoSi and NbAs, a cutoff of 600 eV, 5 Å more vacuum, denser k-points or a finer mesh for the bands moved r²SCAN's conductance by at most 1.1%, its excess energy by 0.4% and its work function by 0.03 eV (0.7%). ", "lab_check": "The conductance hasn't been checked against measurements. The work functions missed our check, on 24 clean faces of ten elements, in films of 1.5 nm or more, against Derry, Kern and Worth's recommended values (as arXiv:1902.07811 quotes them). On average r²SCAN's were 0.28 eV (5.9%) off, PBEsol's 0.20 eV (4.2%) and RPBE's 0.41 eV (8.7%), mostly too low, where our mark was 5%. Their changes between faces were 38 to 43% off, against a mark of 35%, though about 89% had the right sign.", "results": {"r²SCAN": {"ballistic_conductance_along": {"[010]": {"in_quanta_of_2e2_over_h_per_nm_of_width": 3.0, "per_area_of_the_cross_section_per_fOhm_m2": 0.392, "the_bulk's_per_fOhm_m2": 0.108, "over_the_bulk's": 3.62, "over_the_bare_film's": 0.603, "quanta_with_the_chemical_potential_shifted_by_eV": {"-0.2": 3.09, "-0.1": 3.19, "+0.1": 3.05, "+0.2": 3.32}, "conductivity_over_the_bulk's_if_all_states_had_one_lifetime": 2.7}, "[1-1-1]": {"in_quanta_of_2e2_over_h_per_nm_of_width": 2.71, "per_area_of_the_cross_section_per_fOhm_m2": 0.355, "the_bulk's_per_fOhm_m2": 0.135, "over_the_bulk's": 2.62, "over_the_bare_film's": 0.586, "quanta_with_the_chemical_potential_shifted_by_eV": {"-0.2": 2.23, "-0.1": 2.59, "+0.1": 2.7, "+0.2": 2.45}, "conductivity_over_the_bulk's_if_all_states_had_one_lifetime": 1.62}}, "density_of_states_at_the_chemical_potential_per_eV_and_atom_of_the_conductor": 0.293, "the_bulk's_density_of_states": 0.0679, "mean_of_the_two_faces'_work_functions_eV": 4.75, "adsorption_energy_eV_per_atom": -2.47}, "PBEsol": {"lengths_scaled_by": 0.9975, "ballistic_conductance_along": {"[010]": {"in_quanta_of_2e2_over_h_per_nm_of_width": 2.98, "per_area_of_the_cross_section_per_fOhm_m2": 0.391, "the_bulk's_per_fOhm_m2": 0.118, "over_the_bulk's": 3.32, "over_the_bare_film's": 0.581, "quanta_with_the_chemical_potential_shifted_by_eV": {"-0.2": 3.22, "-0.1": 3.18, "+0.1": 3.11, "+0.2": 3.31}, "conductivity_over_the_bulk's_if_all_states_had_one_lifetime": 2.43}, "[1-1-1]": {"in_quanta_of_2e2_over_h_per_nm_of_width": 2.7, "per_area_of_the_cross_section_per_fOhm_m2": 0.354, "the_bulk's_per_fOhm_m2": 0.156, "over_the_bulk's": 2.28, "over_the_bare_film's": 0.597, "quanta_with_the_chemical_potential_shifted_by_eV": {"-0.2": 2.29, "-0.1": 2.6, "+0.1": 2.65, "+0.2": 2.26}, "conductivity_over_the_bulk's_if_all_states_had_one_lifetime": 1.36}}, "density_of_states_at_the_chemical_potential_per_eV_and_atom_of_the_conductor": 0.314, "the_bulk's_density_of_states": 0.0801, "mean_of_the_two_faces'_work_functions_eV": 4.69, "adsorption_energy_eV_per_atom": -2.41}, "RPBE": {"lengths_scaled_by": 1.0085, "ballistic_conductance_along": {"[010]": {"in_quanta_of_2e2_over_h_per_nm_of_width": 2.93, "per_area_of_the_cross_section_per_fOhm_m2": 0.38, "the_bulk's_per_fOhm_m2": 0.112, "over_the_bulk's": 3.41, "over_the_bare_film's": 0.593, "quanta_with_the_chemical_potential_shifted_by_eV": {"-0.2": 3.2, "-0.1": 3.13, "+0.1": 3.03, "+0.2": 3.27}, "conductivity_over_the_bulk's_if_all_states_had_one_lifetime": 2.51}, "[1-1-1]": {"in_quanta_of_2e2_over_h_per_nm_of_width": 2.67, "per_area_of_the_cross_section_per_fOhm_m2": 0.346, "the_bulk's_per_fOhm_m2": 0.145, "over_the_bulk's": 2.38, "over_the_bare_film's": 0.582, "quanta_with_the_chemical_potential_shifted_by_eV": {"-0.2": 2.27, "-0.1": 2.55, "+0.1": 2.63, "+0.2": 2.28}, "conductivity_over_the_bulk's_if_all_states_had_one_lifetime": 1.46}}, "density_of_states_at_the_chemical_potential_per_eV_and_atom_of_the_conductor": 0.319, "the_bulk's_density_of_states": 0.0802, "mean_of_the_two_faces'_work_functions_eV": 4.62, "adsorption_energy_eV_per_atom": -1.99}}, "agreement_on_the_conductance_per_area": {"[010]": {"range_across_methods_as_percent_of_their_mean": 3, "it_is": "above the bulk's in every method"}, "[1-1-1]": {"range_across_methods_as_percent_of_their_mean": 3, "it_is": "above the bulk's in every method"}}, "inside_the_film": {"about": "In r²SCAN. The shares of the conductance along [010] weigh each state by its projections on the atoms' spheres, which favour d orbitals.", "layers": 6, "spacings_of_the_top_layers_in_the_bulk_and_here_A": [[0.994, 0.746], [0.994, 1.012], [0.976, 0.968]], "the_cover": {"atoms_per_nm2": 7.4, "height_over_the_conductor's_highest_atom_A": 1.62, "bonds_within_1.25_times_its_shortest_A": {"Si": [2.14], "Mo": [2.61]}, "percent_of_the_conductance": 1.0}, "percent_of_the_conductance_by_layer_from_the_top": [["Si", 1.7], ["Mo", 30.7], ["Si", 2.5], ["Si", 2.5], ["Mo", 50.9], ["Si", 10.7]]}, "structure_in_r²SCAN": {"repeat_A": [[3.2033, 0.0, 0.0], [1.6017, 4.2253, 0.0]], "currents'_directions": {"[010]": [1.0, 0.0, 0.0], "[1-1-1]": [0.354, 0.935, 0.0]}, "atoms_A": [["Si", 1.816, 2.919, 7.549], ["Mo", 1.816, 5.363, 8.463], ["Si", 3.417, 3.611, 9.357], ["Si", 3.417, 6.025, 10.325], ["Mo", 1.816, 4.263, 11.337], ["Si", 0.214, 2.547, 12.083], ["Cl", 0.214, 1.146, 13.7]]}, "notes_on_the_results": {"doubts": ["Cl atoms this close in their rows probably repel one another, so they bind more weakly than in a sparser cover, and their overlap may be much of the change in conductance."]}, "run_times": ["r²SCAN relaxation of a bulk crystal, in VASP, 2 runs (3 atoms): 66 to 120 s each on 16 vCPUs (AMD EPYC).", "r²SCAN bands of a bulk crystal, in VASP (3 atoms): 1,870 s on 32 vCPUs (AMD EPYC).", "PBEsol relaxation of a bulk crystal, in VASP, 2 runs (3 atoms): 22 to 82 s each on 16 vCPUs (AMD EPYC).", "PBEsol bands of a bulk crystal, in VASP (3 atoms): 636 s on 32 vCPUs (AMD EPYC).", "RPBE relaxation of a bulk crystal, in VASP, 2 runs (3 atoms): 21 to 88 s each on 16 vCPUs (AMD EPYC).", "RPBE bands of a bulk crystal, in VASP (3 atoms): 575 s on 32 vCPUs (AMD EPYC).", "PBEsol relaxation of a film, in VASP, 9 runs (6 to 7 atoms): 39 to 1,019 s each on 16 vCPUs (AMD EPYC, Intel Xeon).", "r²SCAN relaxation of a film, in VASP, 2 runs (6 to 7 atoms): 280 to 412 s each on 16 vCPUs (AMD EPYC).", "r²SCAN single point of a film, in VASP, 5 runs (6 to 7 atoms): 106 to 372 s each on 16 vCPUs (AMD EPYC).", "r²SCAN bands of a film, in VASP, 2 runs (6 to 7 atoms): 1,161 to 1,472 s each on 16 vCPUs (AMD EPYC, Intel Xeon).", "r²SCAN single point of a bulk crystal, in VASP (3 atoms): 421 s on 16 vCPUs (AMD EPYC).", "PBEsol bands of a film, in VASP, 2 runs (6 to 7 atoms): 758 to 835 s each on 16 vCPUs (AMD EPYC).", "PBEsol single point of a bulk crystal, in VASP (3 atoms): 301 s on 16 vCPUs (AMD EPYC).", "RPBE bands of a film, in VASP, 2 runs (6 to 7 atoms): 604 to 859 s each on 16 vCPUs (AMD EPYC).", "RPBE single point of a bulk crystal, in VASP (3 atoms): 312 s on 16 vCPUs (AMD EPYC).", "r²SCAN relaxation of a molecule, in VASP, 2 runs (2 atoms): 20 to 36 s each on 16 vCPUs (Intel Xeon).", "r²SCAN single point of a molecule, in VASP (2 atoms): 18 s on 16 vCPUs (AMD EPYC).", "PBEsol single point of a film, in VASP (6 atoms): 51 s on 16 vCPUs (Intel Xeon).", "PBEsol relaxation of a molecule, in VASP, 2 runs (2 atoms): 10 to 11 s each on 16 vCPUs (Intel Xeon).", "PBEsol single point of a molecule, in VASP (2 atoms): 6 s on 16 vCPUs (Intel Xeon).", "RPBE single point of a film, in VASP (6 atoms): 66 s on 16 vCPUs (AMD EPYC).", "RPBE relaxation of a molecule, in VASP, 2 runs (2 atoms): 8 to 14 s each on 16 vCPUs (AMD EPYC).", "RPBE single point of a molecule, in VASP (2 atoms): 9 s on 16 vCPUs (AMD EPYC)."]}